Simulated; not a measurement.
{"formula": "HfGeO4", "space_group": "I4_1/a", "property": "infrared spectrum", "method": {"name": "r²SCAN, from the harmonic vibrations at Γ and the Born charges", "program": "our DFT code", "known_error": "In our tests of r²SCAN on 200 measured infrared and Raman lines of 41 crystals, half of the frequencies were within 1.6% and nine in ten within 7%, soft ones worst, but no intensity was compared with a measurement."}, "notes": ["By symmetry, the optical modes are 3Ag + 5Bg + 5Eg, seen in Raman spectra alone; 4Au + 4Eu, seen in infrared spectra alone; and 3Bu, seen in neither.", "The lines are at their harmonic, transverse frequencies. Stability away from Γ wasn't calculated. Only some are described one by one, mostly the strongest. Intensities are areas, averaged over directions and for a mole of the formula as it's written. A relative one has the largest as 100, and is null where symmetry forbids the line. Brackets give the direction of the field that is absorbed. Only the main shares of the kinetic energy are given. A line with no motion named may still stretch bonds.", "The values leave out spin–orbit coupling.", "The remaining notes are on the crystal's structure and ground state.", "The gap in r²SCAN is typically 20 to 30% too narrow, by our tests."], "structure": {"origin_choice": 2, "cell": {"a": 4.854, "c": 10.52}, "sites": [["Hf", "4a", 0, 0.25, 0.125], ["Ge", "4b", 0, 0.25, 0.625], ["O", "16f", 0.1725, 0.0182, 0.2933]], "relaxed_in": "r²SCAN", "starting_structure": "a measured one from the Crystallography Open Database"}, "values": {"infrared_active_lines": 8, "strongest_line_cm-1": 692, "its_intensity_km_per_mol": 1492, "total_intensity_km_per_mol": 5052, "highest_polar_longitudinal_frequency_cm-1": 830, "lines": [{"frequency_cm-1": 144, "symmetry": "Eg", "relative_intensity": null, "raman_active": true, "kinetic_energy": "Hf 85%"}, {"frequency_cm-1": 205, "symmetry": "Eu (⊥ c)", "relative_intensity": 62, "raman_active": false, "kinetic_energy": "O 85%"}, {"frequency_cm-1": 262, "symmetry": "Eu (⊥ c)", "relative_intensity": 4, "raman_active": false, "kinetic_energy": "Ge 52%, Hf 27%, O 21%"}, {"frequency_cm-1": 278, "symmetry": "Au (∥ c)", "relative_intensity": 48, "raman_active": false, "kinetic_energy": "O 86%", "motion": "bends GeO₄ groups"}, {"frequency_cm-1": 439, "symmetry": "Eu (⊥ c)", "relative_intensity": 74, "raman_active": false, "kinetic_energy": "O 90%", "motion": "turns GeO₄ groups"}, {"frequency_cm-1": 522, "symmetry": "Au (∥ c)", "relative_intensity": 43, "raman_active": false, "kinetic_energy": "O 90%", "motion": "bends GeO₄ groups"}, {"frequency_cm-1": 692, "symmetry": "Eu (⊥ c)", "relative_intensity": 100, "raman_active": false, "kinetic_energy": "O 84%, Ge 16%", "motion": "stretches Ge–O antisymmetrically"}, {"frequency_cm-1": 699, "symmetry": "Au (∥ c)", "relative_intensity": 7, "raman_active": false, "kinetic_energy": "O 95%", "motion": "stretches Ge–O antisymmetrically"}, {"frequency_cm-1": 800, "symmetry": "Ag", "relative_intensity": null, "raman_active": true, "kinetic_energy": "O 100%", "motion": "stretches Ge–O symmetrically"}], "all_absorbing_lines_cm-1": [171, 205, 262, 278, 439, 522, 692, 699], "their_relative_intensities": [0, 62, 4, 48, 74, 43, 100, 7]}, "ground_state": {"method": "r²SCAN", "program": "our DFT code", "energy_above_hull_meV_per_atom": 0, "magnetic_order": "none"}, "notes_on_the_results": {"notes": ["The Born charges, as means over directions and each element's atoms, are 5.13 for Hf, 3.94 for Ge and −2.27 for O.", "The remaining notes are on the crystal's structure and ground state.", "An estimate puts this formula's other structure higher. It rests on a stored DFT result in VASP's r²SCAN+D4, shifted by a fit to the scale of our DFT code's r²SCAN. Only the shift depends on a structure that a learned potential relaxed."]}, "run_times": {"this_property": ["Our DFT code, r²SCAN DFPT Γ-point phonons, permittivity and Born charges with their ground state (12 atoms, 75 k-points, 144-point k-mesh for the field's response in a reduced basis): 2.0 min on 16 vCPUs (AMD EPYC)."]}}